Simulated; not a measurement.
{"formula": "Na3LiZr2O6", "space_group": "C2/m", "property": "orbital make-up of the electronic states", "method": {"name": "r²SCAN, with Löwdin's projections of the states", "program": "our DFT code", "known_error": "In our tests on 61 crystals, our DFT code and VASP agreed within 0.05 eV on a centre and 1 point on a share nine times in ten, but another choice of orbitals often changes a share by 10 to 60% of itself, and typically moves a centre by 0.1 eV, or by 0.3 for an early metal's d and 0.7 for a metal's p."}, "notes": ["Our DFT code projects the states on free atoms' orbitals, made orthogonal by Löwdin's method, and our own script averages over energy, so counts and shares are approximate.", "A shell's centre is the mean energy of the middle 80% of its filled states, over all its element's atoms, and its marks are the means around their 10% and 90% points. Its count includes its share of the bonds, so a formally empty shell has one too.", "What a shell has below the lowest energy that is counted, as in the 2s bands of N, O and F, is left out, so its count can be short.", "Energies are from the valence-band top, and states are counted down to −12 eV. A shell may have gaps between its marks, so its centre is a mean and needn't be a level. Weight in a distant band can pull a mark far out, and the centre too.", "The shares of the highest filled and the lowest empty state are means over any states that are degenerate with them. Those within 0.3 eV can differ, since a flatter band nearby can outweigh that state.", "The rest of the states lies in shells that aren't named, such as most elements' outer s, or in no orbital, as between the atoms. Most metals' empty p shells aren't projected on, so their neighbours' counts and shares take in part of that weight.", "The remaining notes are on the crystal's structure and ground state.", "The gap in r²SCAN is typically 20 to 30% too narrow, by our tests."], "structure": {"cell": {"a": 5.528, "b": 9.554, "c": 5.721, "beta": 108.84}, "sites": [["Na", "2a", 0, 0, 0], ["Na", "4g", 0, 0.3431, 0], ["Li", "2d", 0, 0.5, 0.5], ["Zr", "4h", 0, 0.1675, 0.5], ["O", "4i", 0.2137, 0, 0.7108], ["O", "8j", 0.2489, 0.3215, 0.7103]], "relaxed_in": "r²SCAN", "starting_structure": "a calculated one from the Alexandria database"}, "values": {"filled_shells": {"Zr 4d": {"electrons_per_atom": 1.8, "centre_eV": -2.4, "lower_mark_eV": -3.2, "upper_mark_eV": -1.2}, "O 2p": {"electrons_per_atom": 5.1, "centre_eV": -1.36, "lower_mark_eV": -2.8, "upper_mark_eV": -0.2}}, "shares_within_0.3_eV_of_the_valence_band_top_percent": {"O 2p": 97, "Zr 4d": 1, "the rest": 3}, "shares_within_0.3_eV_of_the_conduction_band_bottom_percent": {"Zr 4d": 76, "O 2p": 17, "the rest": 7}, "shares_of_the_highest_filled_state_percent": {"O 2p": 98, "the rest": 2}, "shares_of_the_lowest_empty_state_percent": {"Zr 4d": 75, "O 2p": 14, "the rest": 11}}, "ground_state": {"method": "r²SCAN", "program": "our DFT code", "energy_above_hull_meV_per_atom": 5, "magnetic_order": "none"}, "run_times": {"this_property": ["Our DFT code, r²SCAN single point with density of states (12 atoms, 180 k-points, 1,440-point k-mesh for the density of states): 10 s on 16 vCPUs (AMD EPYC)."]}}